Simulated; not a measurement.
{"formula": "DyNi4Cd", "space_group": "F-43m", "property": "shifts of the vibrations at Γ with pressure", "method": {"name": "harmonic modes at Γ, from force constants by displacements in r²SCAN, in cells with 2% less and more volume, with the shape and atoms relaxed, in the same magnetic order", "program": "Our DFT code, with our own scripts for the modes and their slopes", "known_error": "In our only test on a metal, Sb, the slope was nearly twice the measured one, while in 14 insulators without moments, half of 62 measured slopes, all under 10 cm⁻¹ per GPa, were met within 0.4."}, "notes": ["A Grüneisen parameter is −d ln ν/d ln V, and a slope is that times the frequency over the bulk modulus, both at zero pressure and 0 K.", "In our tests, two codes' Grüneisen parameters differed by up to 0.15 for lines above 170 cm⁻¹, and mostly by up to 0.4 for those from 90 to 150, and none under 90 was compared. For a line near 90 cm⁻¹ that pressure softens fast, they were −5.9 and −4.4.", "In our tests on 20 non-magnetic metals in r²SCAN, 1.5 times the k-points along each axis changed the highest line's Grüneisen parameter by 3% or less in 18, and by 10 and 14% in the other two.", "The k-points can move a metal's low modes far: in our tests a denser mesh raised one by half in one metal, and made a large imaginary one real in another.", "Our tests of these vibrations against measurement had no crystal with a partly filled 4f shell in the core.", "The remaining notes are on the crystal's structure and ground state.", "Dy is calculated as trivalent, with its 4f electrons held in the core, so their moment and levels are left out. Its PAW file is pslibrary's, regenerated with an added f projector that was set by agreement with VASP."], "caution": "Some of these results are doubtful; see the notes after them.", "structure": {"cell": {"a": 6.953}, "sites": [["Dy", "4a", 0, 0, 0], ["Ni", "16e", 0.6239, 0.6239, 0.6239], ["Cd", "4c", 0.25, 0.25, 0.25]], "relaxed_in": "r²SCAN", "starting_structure": "a calculated one from the Materials Project"}, "values": {"highest_mode_slope_cm-1_per_GPa": 5.0, "highest_mode_gruneisen_parameter": 2.44, "least_gruneisen_parameter_of_modes_from_50_cm-1": 0.8, "modes": [{"frequency_cm-1": 125, "symmetry": "T2", "allowed_in": "Raman and infrared", "gruneisen_parameter": 2.2, "slope_cm-1_per_GPa": 1.9, "kinetic_energy_and_motion": "Ni 50%, Cd 42%"}, {"frequency_cm-1": 144, "symmetry": "T1", "allowed_in": "neither Raman nor infrared", "gruneisen_parameter": 0.8, "slope_cm-1_per_GPa": 0.7, "kinetic_energy_and_motion": "Ni 100%"}, {"frequency_cm-1": 153, "symmetry": "T2", "allowed_in": "Raman and infrared", "gruneisen_parameter": 1.6, "slope_cm-1_per_GPa": 1.7, "kinetic_energy_and_motion": "Dy 58%, Cd 36%"}, {"frequency_cm-1": 199, "symmetry": "E", "allowed_in": "Raman", "gruneisen_parameter": 2.2, "slope_cm-1_per_GPa": 3.0, "kinetic_energy_and_motion": "Ni 100%"}, {"frequency_cm-1": 238, "symmetry": "T2", "allowed_in": "Raman and infrared", "gruneisen_parameter": 2.3, "slope_cm-1_per_GPa": 3.8, "kinetic_energy_and_motion": "Ni 98%"}, {"frequency_cm-1": 299, "symmetry": "A1", "allowed_in": "Raman", "gruneisen_parameter": 2.44, "slope_cm-1_per_GPa": 5.0, "kinetic_energy_and_motion": "Ni 100%"}], "bulk_modulus_GPa": 146}, "ground_state": {"method": "r²SCAN", "program": "our DFT code", "energy_above_hull_meV_per_atom": 0, "magnetic_order_without_4f_moments": "ferromagnetic", "kind_of_order_is_decided_in_this_method": false}, "notes_on_the_results": {"notes": ["If it's really a metal, free electrons largely hide the infrared lines.", "A separate calculation of its harmonic spectrum, by frozen waves, found no imaginary mode at its own wavevectors.", "The remaining notes are on the crystal's structure and ground state.", "The magnetic order is undecided, since the lowest states are too close to rank with confidence. DFT often gives a metal weak moments, outside its 4f shells, that the real one lacks, so this one's may not be real. In the real crystal, ordered 4f spins can induce such weak moments, and set their order."]}, "run_times": {"this_property": ["Our DFT code, r²SCAN relaxation in a fixed cell, 3 runs (6 atoms, 1,024 k-points, spin-polarised): from 10 s to 13 s (both of those: 3 steps) on 16 vCPUs (AMD EPYC), summing to 34 s.", "Our DFT code, r²SCAN finite-difference Γ-point phonons with their ground state, 3 runs (6 atoms, 1,024 k-points, spin-polarised): 1.9 to 2.8 min each on 16 vCPUs (Intel Xeon), summing to 6.9 min.", "Together these used 2.0 vCPU-hours."]}}